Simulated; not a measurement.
{"formula": "PtAg2Au5", "space_group": "Pbam", "property": "electric field gradients and quadrupole couplings", "method": {"name": "r²SCAN", "program": "dft", "known_error": "These runs use's own PAW data, which differ from the ground state's."}, "notes": ["The gradients are for atoms at rest. Vzz is the tensor's principal value of largest size. A coupling is the size of eQVzz/h, for the isotope's tabulated quadrupole moment Q (Stone, IAEA, INDC(NDS)-0833, 2021). A site's number counts its element's sites in the structure's order.", "Spin–orbit coupling is left out, which can move the gradients at and beside Pt and Au. In our tests it moved some heavy elements' by next to nothing, and Bi's in Bi₂Se₃ by over half.", "We haven't compared a gradient at Pt with measurement, so the known error doesn't cover it."], "caution": "Some of these results are doubtful; see the notes after them.", "structure": {"cell": {"a": 5.777, "b": 11.53, "c": 4.104}, "sites": [["Pt", "2a", 0, 0, 0], ["Ag", "4h", 0.2449, 0.3748, 0.5], ["Au", "2c", 0, 0.5, 0], ["Au", "4g", 0.0073, 0.7517, 0], ["Au", "4h", 0.2408, 0.1223, 0.5]], "relaxed_in": "r²SCAN", "starting_structure": "a calculated one from the Alexandria database"}, "values": {"sites": {"Pt": {"Vzz_1e21_V_per_m2": -3.72, "asymmetry": 0.25}, "Ag": {"Vzz_1e21_V_per_m2": 1.32, "asymmetry": 0.33}, "Au1": {"Vzz_1e21_V_per_m2": -8.08, "asymmetry": 0.6, "Vzz_axis": "at 71° to its shortest bond (to Ag)", "isotope": "197Au", "quadrupole_coupling_size_MHz": 107, "highest_NQR_line_MHz": 56.6}, "Au2": {"Vzz_1e21_V_per_m2": -6.1, "asymmetry": 0.66, "Vzz_axis": "at 26° to its shortest bond (to Pt)", "isotope": "197Au", "quadrupole_coupling_size_MHz": 80.7, "highest_NQR_line_MHz": 43.2}, "Au3": {"Vzz_1e21_V_per_m2": -6.3, "asymmetry": 0.71, "Vzz_axis": "along c", "isotope": "197Au", "quadrupole_coupling_size_MHz": 83.3, "highest_NQR_line_MHz": 45.0}}}, "ground_state": {"method": "r²SCAN", "program": "dft", "energy_above_hull_meV_per_atom": 5, "magnetic_order": "none"}, "notes_on_the_results": {"notes": ["By Löwdin's projections in the DFT code, Au1's d orbitals hold 9.76 electrons, and dxy + dx²−y² − (dxz + dyz)/2 − dz² is +0.02, with z along the axis of Vzz; Au2's d orbitals hold 9.77 electrons, and dxy + dx²−y² − (dxz + dyz)/2 − dz² is +0.01, with z along the axis of Vzz; Au3's d orbitals hold 9.77 electrons, and dxy + dx²−y² − (dxz + dyz)/2 − dz² is +0.02, with z along the axis of Vzz. These counts move charge from anions to cations, so they compare only between sites with like neighbours, and to about 0.03 electron. A positive imbalance makes Vzz more positive, but uneven p orbitals, which aren't counted, often outweigh it.", "The gradient at Pt is what is left of large parts that cancel.", "The gradient at Au1, Au2 and Au3 is less sure than the known error says. Those of linear gold(I) were 11 to 38% too small, and those of square-planar gold(III) up to 1.9 mm/s off, most of all where the measured one is near zero.", "At Pt and Ag, a coarser mesh of k-points may change the gradient by up to a quarter, or by 0.04 × 10²¹ V/m² where it is small."]}, "run_times": {"this_property": ["r²SCAN single point with electric field gradients (16 atoms, 704 k-points): 3.6 min on 4 vCPUs (Intel Xeon).", "r²SCAN single point with electric field gradients on a coarser k-mesh as a check (16 atoms, 324 k-points): 84 s on 4 vCPUs (Intel Xeon).", "r²SCAN single point (16 atoms, 324 k-points): 15 s on 16 vCPUs (AMD EPYC).", "Together these used 24 vCPU-minutes."]}}